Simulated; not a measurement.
{"formula": "Ba2BeN2", "space_group": "I4/mmm", "property": "effective masses", "method": {"name": "r²SCAN without spin–orbit coupling or phonons, as the bare bands' conductivity masses, averaged over each edge's carriers at 300 K", "program": "The DFT code and BoltzTraP2 26.3.1", "known_error": "In our tests against HSE06 with spin–orbit coupling, r²SCAN's mean masses were 8% off for the electrons of 12 semiconductors and 13% off for the holes of nine, which were mostly too light."}, "notes": ["A carrier's mass is the harmonic mean over directions.", "The distance to the next band is the least at one k-point, among the states within 0.1 eV of the edge.", "Coordinates of k are in the reciprocal axes of the conventional cell.", "The remaining notes are on the crystal's structure and ground state.", "The gap in r²SCAN is typically 20 to 30% too narrow, by our tests."], "caution": "Some of these results are doubtful; see the notes after them.", "structure": {"cell": {"a": 4.104, "c": 12.141}, "sites": [["Ba", "4e", 0, 0, 0.3495], ["Be", "2a", 0, 0, 0], ["N", "4e", 0, 0, 0.1271]], "relaxed_in": "r²SCAN", "starting_structure": "a calculated one, made by putting other elements into a structure from the Materials Project or the Crystallography Open Database and relaxing it with the learned potential PET-OMat"}, "values": {"electron_mass_mₑ": 0.9, "electron_masses_by_direction_mₑ": {"in the ab plane": 1.5, "along c": 0.5}, "electron_density_of_states_mass_mₑ": 3.0, "effective_density_of_conduction_states_at_300_K_per_cm3": 1.3e+20, "conduction_bottom_at": "zone-boundary point k = (0, 0, 1)", "distance_to_the_next_conduction_band_eV": 1.18, "hole_mass_mₑ": 0.91, "hole_masses_by_direction_mₑ": {"in the ab plane": 0.72, "along c": 1.9}, "hole_density_of_states_mass_mₑ": 2.5, "effective_density_of_valence_states_at_300_K_per_cm3": 9.7e+19, "valence_top_at": "zone-boundary point k = (0.5, 0.5, 0)", "distance_to_the_next_valence_band_eV": 0.0}, "ground_state": {"method": "r²SCAN", "program": "dft", "energy_above_hull_meV_per_atom": 30, "magnetic_order": "none"}, "notes_on_the_results": {"notes": ["The conduction band comes within 0.02 eV of its bottom at the zone-boundary point k = (0.5, 0.5, 0) too.", "With spin–orbit coupling the valence top is at Γ, so the holes' masses may differ from these."]}, "run_times": {"this_property": ["r²SCAN single point with band energies, 6 runs (5 atoms, 100 k-points): from 8 s to 13 s (both of those: bands at 320 k-points) on 4 vCPUs, summing to 61 s.", "BoltzTraP2, band interpolation and Boltzmann transport (5 atoms, 4 bands, 767 irreducible k-points): 33 s on 4 vCPUs (AMD EPYC).", "Together these used 6.3 vCPU-minutes."]}}